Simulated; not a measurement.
{"formula": "ScPd6Sn", "space_group": "P4/mmm", "property": "Mössbauer parameters", "of": {"nucleus": "119Sn"}, "method": {"name": "r²SCAN", "program": "dft", "known_error": "In our tests its isomer shifts missed 27 measured ones by 0.12 mm/s on average, and its splittings were typically a quarter off, and too large for tin(II)."}, "notes": ["The parameters are for atoms at rest. Velocities are for the γ ray of 23.87 keV. The splitting has the sign of eQVzz, for the excited level's tabulated quadrupole moment Q of −132 mb (Stone, IAEA, INDC(NDS)-0833, 2021).", "The isomer shift is against CaSnO₃ or SnO₂, from the density at the nucleus by a straight line that is fitted to the measured shifts of 27 sites. How well it ranks similar crystals hasn't been tested.", "Spin–orbit coupling is left out, which can move the gradients at and beside Sn. In our tests it moved some heavy elements' by next to nothing, and Bi's in Bi₂Se₃ by over half."], "structure": {"cell": {"a": 5.628, "c": 4.003}, "sites": [["Sc", "1a", 0, 0, 0], ["Pd", "2f", 0, 0.5, 0], ["Pd", "4k", 0.2487, 0.2487, 0.5], ["Sn", "1c", 0.5, 0.5, 0]], "relaxed_in": "r²SCAN", "starting_structure": "a calculated one from the Alexandria database"}, "values": {"sites": {"Sn": {"isomer_shift_mm_per_s": 1.69, "quadrupole_splitting_mm_per_s": -0.21, "Vzz_1e21_V_per_m2": 2.55, "asymmetry": 0, "Vzz_axis": "along c"}}}, "ground_state": {"method": "r²SCAN", "program": "dft", "energy_above_hull_meV_per_atom": 1, "magnetic_order": "none"}, "notes_on_the_results": {"notes": ["By Löwdin's projections, Sn's valence shell holds 1.42 s and 2.51 p electrons, of which the p orbital along the axis of Vzz holds 0.80 electrons, and the two across it 0.85 each on average. These counts move charge from anions to cations, so they compare only between sites with like neighbours, and to about 0.03 electron. In our tests an imbalance of under 0.2 electron followed the gradient poorly. In a few test crystals an s electron was worth about +3.6 mm/s of shift, and a p electron −0.4."]}, "run_times": {"this_property": ["r²SCAN single point with electric field gradients (8 atoms, 3,146 k-points): 17 s on 16 vCPUs (AMD EPYC).", "r²SCAN single point with electric field gradients (8 atoms, 1,408 k-points): 29 s on 4 vCPUs (AMD EPYC).", "r²SCAN single point (8 atoms, 686 k-points): 20 s on 4 vCPUs (AMD EPYC).", "Together these used 7.8 vCPU-minutes."]}}